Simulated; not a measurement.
{"material": "HfNi₂Ga on c-BN(001)", "family": "contacts to nitride semiconductors", "design": {"semiconductor": "c-BN", "face": "(001)", "contact": "HfNi2Ga"}, "name": "HfNi₂Ga on c-BN(001)", "semiconductor": "c-BN", "semiconductor_face": "(001)", "contact": "HfNi2Ga", "contact_structure": "relaxed from COD 1523077", "contact_space_group": "Fm-3m", "spin": "none, so any magnetic order is left out", "terminating_element": null, "segregated_element": null, "method": "Periodic cells of alternating semiconductor and contact, each with two interfaces and its own orientation of the contact, which takes the strain. The learned potential PET-MAD chose each cell's endings and arrangement. Our DFT code then relaxed all but the semiconductor's middle in r²SCAN (PAW, 480 eV). A barrier joins r²SCAN's Fermi level to the bulk's HSE06 band edges through the electrostatic potential in that middle, with spin–orbit coupling in the valence edge. It and the interface energy are means of the cell's two interfaces. The interface energy is against the bulk semiconductor and the strained contact, whose strain energy is the learned potential's, at the chemical potentials given, which are in the middle of any range that is left free, and against the pure element for any added atoms. That with no reservoir has each cell at the potentials that favour it least, of those that the two crystals allow. A relaxation has settled once its forces are under 0.12 eV/Å and the next step promises under 0.03 eV, or once they are under 0.35 eV/Å and two steps have gained under 0.03 eV.", "check_against_measurements": {"summary": "This method failed its comparison with measurements on such contacts. Against published electron barriers of 13 contacts on GaN and AlN, it was 1.16 eV off (root mean square), though studies of n-type and p-type layers differ by more than that among themselves. Within one study, the difference between two contacts was 1.00 eV off, which is worse than the 0.42 eV of predicting none. AlGaN₂, BN, most compounds and interface energies are unchecked. That comparison came before the search was made to favour stoichiometric faces, and a rerun of most of its cases was still worse than predicting none. The calculated gaps of GaN and AlN are 3.15 and 5.61 eV, against a measured 3.43 (Liu et al., MRS Proceedings) and 6.02 (Physical Review B 82, 075208, 2010). So these values are this method's, and aren't known to be a real contact's.", "properties": {}}, "notes": ["with one cell, the barrier is that of the arrangement found, and another search could give a different one", "every interface is clean and at 0 K; the search lets the outer 3 to 4 Å of each crystal mix, which for a reactive metal can take up most or all of the contact, as that may be only 11 Å thick", "the search is short and can miss the lowest arrangement, and the barriers have no image lowering or band bending", "the k-mesh is shifted to leave out the zone's centre, so states at a band's very edge aren't sampled; a negative barrier means that the Fermi level lies in the band, and its size is rough", "VASP supplied the band edges' small steps from the k-mesh to the true extrema, and the spin–orbit shift", "in choosing the cells, any more or less N than a stoichiometric face has was priced at whichever end of the semiconductor's range of chemical potentials favours it least"], "electron_barrier_eV": 2.98, "hole_barrier_eV": 2.8, "hse06_band_gap_eV": 5.78, "interface_energy_J_per_m2": 3.74, "interface_energy_with_no_reservoir_J_per_m2": 4.42, "values_are": "means over the cells", "cells_without_a_result": 0, "barrier_standard_error_eV": 0.27, "barrier_standard_error_is": "from the 0.27 eV by which such a contact's cells usually scatter", "chemical_potentials_against_the_elements_eV": {"B": -1.32, "N": -1.32, "Hf": -0.74, "Ni": -0.37, "Ga": -0.74}, "cells": [{"contact_face": "(100)", "contact_strains_percent": [-5.2, -5.2], "area_angstrom2": 32.6, "formula": "B45Ga10Hf10N46Ni16", "electron_barrier_eV": 2.98, "hole_barrier_eV": 2.8, "interface_energy_J_per_m2": 3.74, "k_mesh": [6, 6, 1], "largest_force_eV_per_angstrom": 0.147, "relaxation_settled": true, "thickest_mixed_layer_angstrom": 0.0, "contact_atoms": 36, "contact_atoms_over_3.6_angstrom_from_the_semiconductors": 22, "structure_from_the_learned_potential": {"lattice_angstrom": [[2.555, 5.11, 0.0], [-5.11, 2.555, 0.0], [1.475, -1.343, 32.308]], "species": ["Ga", "Hf", "Hf", "Ga", "Ni", "Ni", "Ni", "Ni", "Ga", "Ga", "Hf", "Hf", "N", "N", "N", "B", "B", "B", "B", "B", "N", "N", "N", "N", "N", "B", "B", "B", "B", "B", "N", "N", "N", "N", "N", "B", "B", "B", "B", "B", "N", "N", "N", "N", "N", "B", "B", "B", "B", "B", "N", "N", "N", "N", "N", "B", "B", "B", "B", "B", "N", "N", "N", "N", "N", "B", "B", "B", "B", "B", "N", "N", "N", "N", "N", "B", "B", "B", "B", "B", "N", "N", "N", "N", "N", "B", "B", "B", "B", "B", "N", "N", "N", "N", "N", "B", "B", "B", "B", "B", "N", "N", "N", "Hf", "Hf", "Ga", "Ga", "Ni", "Ni", "Ni", "Ni", "Ga", "Hf", "Hf", "Ga", "Ni", "Ni", "Ni", "Ni", "Ga", "Ga", "Hf", "Hf", "Ni", "Ni", "Ni", "Ni"], "cartesian_positions_angstrom": [[-1.403, 5.044, -12.946], [1.118, 3.742, -12.937], [-2.654, 2.494, -12.908], [-0.117, 1.194, -12.84], [-2.109, 6.878, -11.367], [-0.728, 3.18, -11.269], [0.485, 5.649, -11.272], [-3.196, 4.399, -11.221], [-2.855, 2.449, -9.982], [1.323, 3.648, -9.77], [-0.262, 1.241, -9.514], [-1.219, 4.901, -9.317], [-3.856, 2.536, -8.176], [1.162, 5.02, -8.154], [-1.266, 2.703, -8.139], [-2.582, 7.576, -7.311], [-2.597, 2.583, -7.292], [-0.031, 5.101, -7.166], [-2.191, 5.104, -7.126], [-0.296, 2.581, -7.068], [-0.016, 1.282, -6.362], [-2.547, 6.36, -6.337], [-2.555, 3.85, -6.333], [-2.553, 1.288, -6.312], [0.012, 3.81, -6.289], [-3.833, 3.853, -5.434], [-1.266, 6.404, -5.399], [-1.295, 1.274, -5.396], [1.296, 3.814, -5.402], [-1.29, 3.832, -5.365], [-3.834, 2.572, -4.529], [1.284, 5.109, -4.522], [-1.277, 5.114, -4.508], [-3.835, 5.108, -4.512], [-1.286, 2.55, -4.498], [0.003, 5.109, -3.605], [-2.568, 2.559, -3.6], [-2.555, 5.109, -3.599], [0.007, 0.004, -3.612], [0.003, 2.552, -3.595], [0.0, 6.387, -2.71], [-2.555, 3.832, -2.71], [-2.555, 6.387, -2.71], [0.0, 1.278, -2.71], [0.0, 3.832, -2.71], [1.278, 3.832, -1.807], [-1.278, 1.278, -1.807], [-1.278, 3.832, -1.807], [-1.278, 6.387, -1.807], [-3.832, 3.832, -1.807], [1.278, 5.11, -0.903], [-1.278, 2.555, -0.903], [-1.278, 5.11, -0.903], [-3.832, 2.555, -0.903], [-3.832, 5.11, -0.903], [-2.555, 5.11, 0.0], [0.0, 0.0, 0.0], [0.0, 2.555, 0.0], [0.0, 5.11, 0.0], [-2.555, 2.555, 0.0], [-2.555, 6.387, 0.903], [0.0, 1.278, 0.903], [0.0, 3.832, 0.903], [0.0, 6.387, 0.903], [-2.555, 3.832, 0.903], [-1.278, 3.832, 1.807], [-1.278, 6.387, 1.807], [-3.832, 3.832, 1.807], [1.278, 3.832, 1.807], [-1.278, 1.278, 1.807], [-1.278, 5.11, 2.71], [-3.832, 2.555, 2.71], [-3.832, 5.11, 2.71], [1.278, 5.11, 2.71], [-1.278, 2.555, 2.71], [0.002, 2.553, 3.6], [0.003, 5.121, 3.6], [-2.56, 2.56, 3.61], [-2.556, 5.108, 3.601], [0.005, 0.004, 3.593], [0.004, 3.839, 4.504], [0.009, 1.274, 4.514], [-2.551, 6.387, 4.494], [-2.566, 3.834, 4.523], [-2.547, 1.287, 4.516], [1.289, 3.83, 5.366], [-1.29, 3.851, 5.392], [-1.257, 1.301, 5.398], [-1.27, 6.372, 5.39], [-3.845, 3.829, 5.433], [1.306, 5.129, 6.286], [-1.286, 5.11, 6.308], [1.269, 2.561, 6.326], [-1.246, 2.572, 6.334], [-3.832, 2.542, 6.359], [-2.575, 7.372, 7.062], [0.014, 2.921, 7.117], [0.014, 5.083, 7.162], [-2.577, 5.068, 7.288], [-2.463, 2.531, 7.305], [-2.699, 6.398, 8.13], [0.096, 6.277, 8.149], [-2.521, 3.806, 8.168], [0.206, 3.882, 9.318], [-3.799, 2.285, 9.51], [-1.1, 1.309, 9.763], [-2.45, 4.801, 9.977], [0.705, 1.905, 11.203], [-0.545, 5.592, 11.271], [1.93, 4.372, 11.267], [-1.777, 2.986, 11.36], [-3.755, 2.424, 12.838], [-2.509, 4.991, 12.897], [-1.183, 1.111, 12.932], [0.059, 3.693, 12.932], [1.999, 4.322, 14.529], [-1.866, 3.056, 14.48], [-0.587, 5.615, 14.488], [0.73, 1.769, 14.544], [-1.208, 1.135, 16.141], [-2.484, 4.968, 16.159], [-3.753, 2.399, 16.148], [0.059, 3.704, 16.153], [0.704, 1.758, 17.76], [-0.571, 5.628, 17.833], [-1.86, 3.035, 17.786], [1.996, 4.35, 17.791]]}, "structure_relaxed_in_r2scan": {"lattice_angstrom": [[2.555, 5.11, 0.0], [-5.11, 2.555, 0.0], [1.566, -1.211, 32.607]], "species": ["Ga", "Hf", "Hf", "Ga", "Ni", "Ni", "Ni", "Ni", "Ga", "Ga", "Hf", "Hf", "N", "N", "N", "B", "B", "B", "B", "B", "N", "N", "N", "N", "N", "B", "B", "B", "B", "B", "N", "N", "N", "N", "N", "B", "B", "B", "B", "B", "N", "N", "N", "N", "N", "B", "B", "B", "B", "B", "N", "N", "N", "N", "N", "B", "B", "B", "B", "B", "N", "N", "N", "N", "N", "B", "B", "B", "B", "B", "N", "N", "N", "N", "N", "B", "B", "B", "B", "B", "N", "N", "N", "N", "N", "B", "B", "B", "B", "B", "N", "N", "N", "N", "N", "B", "B", "B", "B", "B", "N", "N", "N", "Hf", "Hf", "Ga", "Ga", "Ni", "Ni", "Ni", "Ni", "Ga", "Hf", "Hf", "Ga", "Ni", "Ni", "Ni", "Ni", "Ga", "Ga", "Hf", "Hf", "Ni", "Ni", "Ni", "Ni"], "cartesian_positions_angstrom": [[-1.398, 4.913, -13.038], [1.163, 3.622, -13.084], [-2.67, 2.358, -12.812], [-0.112, 1.059, -12.824], [-2.227, 6.605, -11.229], [-0.619, 3.085, -11.312], [0.449, 5.473, -11.278], [-3.22, 4.334, -11.234], [-2.925, 2.328, -9.96], [1.532, 3.276, -9.22], [-0.304, 1.188, -9.49], [-1.08, 4.676, -9.257], [-3.878, 2.556, -8.156], [1.164, 4.989, -8.128], [-1.317, 2.674, -8.118], [-2.564, 7.594, -7.271], [-2.612, 2.587, -7.293], [-0.0, 5.104, -7.13], [-2.295, 5.118, -7.186], [-0.209, 2.583, -7.158], [-0.015, 1.28, -6.356], [-2.536, 6.365, -6.322], [-2.559, 3.856, -6.332], [-2.561, 1.29, -6.311], [0.009, 3.812, -6.285], [-3.836, 3.85, -5.444], [-1.264, 6.398, -5.411], [-1.292, 1.279, -5.423], [1.293, 3.806, -5.413], [-1.289, 3.824, -5.394], [-3.834, 2.564, -4.524], [1.284, 5.105, -4.523], [-1.275, 5.109, -4.509], [-3.831, 5.104, -4.512], [-1.282, 2.55, -4.508], [0.003, 5.108, -3.612], [-2.559, 2.557, -3.612], [-2.554, 5.108, -3.609], [0.002, 0.004, -3.617], [0.001, 2.554, -3.61], [0.0, 6.387, -2.71], [-2.555, 3.832, -2.71], [-2.555, 6.387, -2.71], [0.0, 1.278, -2.71], [0.0, 3.832, -2.71], [1.278, 3.832, -1.807], [-1.278, 1.278, -1.807], [-1.278, 3.832, -1.807], [-1.278, 6.387, -1.807], [-3.832, 3.832, -1.807], [1.278, 5.11, -0.903], [-1.278, 2.555, -0.903], [-1.278, 5.11, -0.903], [-3.832, 2.555, -0.903], [-3.832, 5.11, -0.903], [-2.555, 5.11, 0.0], [0.0, 0.0, 0.0], [0.0, 2.555, 0.0], [0.0, 5.11, 0.0], [-2.555, 2.555, 0.0], [-2.555, 6.387, 0.903], [0.0, 1.278, 0.903], [0.0, 3.832, 0.903], [0.0, 6.387, 0.903], [-2.555, 3.832, 0.903], [-1.278, 3.832, 1.807], [-1.278, 6.387, 1.807], [-3.832, 3.832, 1.807], [1.278, 3.832, 1.807], [-1.278, 1.278, 1.807], [-1.278, 5.11, 2.71], [-3.832, 2.555, 2.71], [-3.832, 5.11, 2.71], [1.278, 5.11, 2.71], [-1.278, 2.555, 2.71], [0.002, 2.553, 3.608], [0.002, 5.11, 3.612], [-2.559, 2.555, 3.617], [-2.557, 5.105, 3.612], [0.001, 0.001, 3.61], [-0.002, 3.832, 4.508], [0.005, 1.278, 4.513], [-2.551, 6.384, 4.508], [-2.565, 3.83, 4.524], [-2.55, 1.282, 4.523], [1.283, 3.817, 5.392], [-1.29, 3.844, 5.412], [-1.252, 1.293, 5.414], [-1.278, 6.371, 5.421], [-3.851, 3.828, 5.445], [1.298, 5.117, 6.283], [-1.288, 5.104, 6.312], [1.255, 2.55, 6.334], [-1.255, 2.573, 6.325], [-3.836, 2.54, 6.357], [-2.584, 7.442, 7.143], [-0.008, 2.817, 7.187], [0.006, 5.106, 7.133], [-2.586, 5.054, 7.296], [-2.483, 2.544, 7.277], [-2.676, 6.356, 8.119], [0.119, 6.27, 8.132], [-2.553, 3.79, 8.159], [0.414, 4.021, 9.264], [-3.745, 2.252, 9.501], [-0.75, 1.523, 9.267], [-2.338, 4.742, 9.974], [0.767, 1.892, 11.246], [-0.377, 5.569, 11.294], [2.014, 4.503, 11.314], [-1.514, 2.887, 11.248], [-3.63, 2.448, 12.849], [-2.382, 5.005, 12.829], [-1.079, 1.168, 13.107], [0.176, 3.719, 13.044], [2.128, 4.232, 14.638], [-1.827, 3.195, 14.617], [-0.601, 5.602, 14.632], [0.954, 1.822, 14.648], [-1.11, 1.158, 16.173], [-2.391, 4.992, 16.464], [-3.665, 2.434, 16.31], [0.157, 3.715, 16.32], [0.684, 1.74, 17.999], [-0.369, 5.712, 18.012], [-1.742, 2.921, 17.993], [2.06, 4.476, 17.992]]}}], "notes_on_the_results": {"notes": ["the search could add or remove atoms at the chemical potentials given, as if from a reservoir, and the interface energy includes what that gained; had the two crystals been their only source, with pure elements left over, the same cells would give 4.42 J/m², or less if those elements reacted in turn"]}, "run_times": ["structure search with the learned potential PET-MAD (127 atoms): 1,219 s on 16 vCPUs (AMD EPYC).", "r²SCAN relaxation in our DFT code (127 atoms): 316 s on 16 vCPUs (Intel Xeon).", "r²SCAN single point in our DFT code (127 atoms): 1,084 s on 16 vCPUs (Intel Xeon)."]}